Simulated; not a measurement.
{"formula": "Ti2SnC", "space_group": "P6_3/mmc", "property": "relaxed structure and ground state", "method": {"name": "PBE0", "program": "dft", "in_general": "The crystal is relaxed with density functional theory in a plane-wave PAW code, using PBE0, a hybrid functional with a quarter of exact exchange, with spin. DFT starts from a learned potential's guess (PET-MAD or PET-OMat) where that lies near the starting structure, and from the starting structure too where the guess goes far. A few collinear magnetic orders are tried wherever a moment survives, and the relaxation keeps the starting symmetry unless such an order lowers it. All this is at 0 K, for perfectly ordered crystals, without zero-point energy, spin–orbit coupling, a Hubbard U or long-range dispersion forces. Here r²SCAN relaxes each crystal first and searches its magnetic orders. PBE0 then relaxes it again on a coarser k-mesh, and its energy is corrected to the usual mesh by the change that r²SCAN shows between the two. In HSE06, where we tested it, that leaves an error of about 2 meV per atom in an insulator, and up to 20 in a metal. Where both functionals give a crystal no moments and a gap of over 0.15 eV, and r²SCAN shows that the coarser mesh displaces its structure, that is corrected in the same way."}, "notes": ["PBE0 began from r²SCAN's result, and ran on a coarser k-mesh. Its energy is corrected to the usual mesh by the change that r²SCAN shows between the two, which in a metal leaves it uncertain by 5 to 20 meV per atom."], "values": {"volume_Å3_per_atom": 14.65, "density_g_per_cm3": 6.42, "band_gap_eV": 0.0, "magnetic_order": "none"}, "structure": {"cell": {"a": 3.136, "c": 13.76}, "sites": [["Ti", "4f", "1/3", "2/3", 0.5801], ["Sn", "2c", "1/3", "2/3", 0.25], ["C", "2a", 0, 0, 0]], "relaxed_in": "PBE0", "starting_structure": "a calculated one from the Materials Project", "before_relaxation": {"space_group": "P6_3/mmc", "cell": {"a": 3.17, "c": 13.695}, "sites": [["Ti", "4f", "1/3", "2/3", 0.5813], ["Sn", "2c", "1/3", "2/3", 0.25], ["C", "2a", 0, 0, 0]]}}, "notes_on_the_results": {"notes": ["Relaxed Ti₂SnC: space group P6_3/mmc, 8 atoms in the primitive cell, 14.65 Å³ per atom, 6.42 g/cm³", "Neighbours: Ti has 3 C at 2.12 Å, 9 Ti (3 at 2.85 and 6 at 3.14 Å) and 3 Sn at 2.96 Å. Sn has 6 Ti at 2.96 Å and 6 Sn at 3.14 Å [anticuboctahedron]. C has 6 Ti at 2.12 Å [CTi₆ octahedron, angles 85 to 95°].", "Formation energy: −0.810 eV per atom, from ω-Ti (space group P6/mmm; PBE0 puts this form 12 meV per atom lower than hcp Ti), grey Sn (space group Fd-3m) and graphite (space group P6_3/mmc).", "Magnetism: no moments. No lower state with moments came from a search in r²SCAN, or from a start with high spins in PBE0.", "r²SCAN had relaxed the crystal to 14.88 Å³ per atom.", "Band gap (PBE0): none, so it is a metal."]}, "run_times": {"this_calculation": ["r²SCAN single point, 7 runs (8 atoms): from 4 s (363 k-points, light settings) to 11 s (1,024 k-points) on 4 vCPUs, summing to 48 s.", "r²SCAN relaxation, 2 runs (8 atoms): 25 s (1,024 k-points, 5 steps) and 38 s (432 k-points, 7 steps) on 4 vCPUs.", "PBE0 single point, 3 runs (8 atoms, 128 k-points): from 26 s to 1.8 min (spin-polarised) on 16 vCPUs, summing to 3.8 min.", "PBE0 relaxation (8 atoms, 128 k-points, 5 steps): 2.9 min on 16 vCPUs (AMD EPYC).", "Together these used 1.9 vCPU-hours."]}}